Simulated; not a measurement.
{"property": "adsorption energy", "adsorbate": "NH", "adsorbate_name": "imidogen", "adsorbate_formula": "HN", "surface": "Ir(111), with a quarter layer of O in fcc hollows (2×2)", "series": ["Adsorption of NHx on Ir(111), with a quarter layer of O in fcc hollows (2×2), changing the number of H"], "definition": "The energy of the slab with one adsorbate, less those of the relaxed clean slab and the free adsorbate, so that a negative one means binding. It has no zero-point, thermal or spin–orbit term.", "method": "Plane-wave PAW DFT, with a dipole correction and Gaussian smearing of 0.2 eV, extrapolated to none. r²SCAN+rVV10 relaxed the slabs at a cutoff of 570 eV with a shifted 2×2 mesh, and their energies are single points with a shifted 3×3 mesh. rev-vdW-DF2, vdW-DF2 and RPBE each relaxed the lowest structure and its references again, with no search of its own (so a looser form may be lower in it) and with the slab scaled to its own lattice, at 510 eV (570 for vdW-DF2). The free adsorbate is in a box, at Γ with 0.01 eV of smearing. The DFT code's cutoffs are the middle of a smooth edge, and its single points have its search for lower electronic states. The slab's runs have no spin, and that with the adsorbate was tested for a magnetic state.", "slab": "The slab was cut from the bulk crystal, with 4 atomic layers. The lowest 2 are held at the bulk's places. Its cell has 64 Ir and 4 O, and one adsorbate on one side, which is 0.98 per nm².", "search": "The learned potential PET-MAD with D3 and another learned potential proposed poses from 208 starts and 24 further moves. DFT took a few steps in 10 trials, and went on to relax 2. The search was for the whole molecule, and didn't look for its reactions, whose products may lie much lower. Starts were put in contact, so a barrier may lie between the gas and a structure here.", "known_errors": "This sort of face wasn't checked against measurements. On others r²SCAN+rVV10 mostly bound small adsorbates too strongly, with mean errors of 23% for atoms, radicals and CO on bare metals, 31% for other molecules there and 41% on bare conducting compounds. Against the RPA on its own structures, on Cu, Ru, Mo and TiN, r²SCAN+rVV10 bound molecules more strongly by 0.42 eV on average (44%, in 38 cases), and atoms and radicals by 0.45 eV (12%, in 17). rev-vdW-DF2 did so by 21% and 13%. In 70 random cases, two searches that were at least as thorough as this one differed by over 0.05 eV in five (by up to 1.2 eV, or about 50%), and in a sixth only one of them found a minimum with the molecule whole. So a lower structure is missed in a few per cent or more. In 25 cases, 1.3 to 2 times the area moved the energy by 0.02 eV on average (1%), and 0.19 at most. On ten metallic faces two more held layers moved CO's and O's energies by 0.06 eV on average (2%), and by 0.13 at most. ", "adsorption_energy_eV": {"r²SCAN+rVV10": -4.28, "rev-vdW-DF2": -4.39, "vdW-DF2": -3.55, "RPBE": -3.71}, "agreement": "The 4 functionals agree on the sign. They span 0.84 eV, or 20% of r²SCAN+rVV10's value.", "in_r²SCAN+rVV10": {"geometry": {"about": "A bond here is a distance within 0.4 Å of the sum of two covalent radii, or 0.3 Å with H.", "binding": "Its N is bonded to 3 Ir of the surface, in a hollow with no atom of the next layer beneath it.", "bonds_to_the_surface": {"adsorbate N to surface Ir": {"ang": [1.99], "bond_index_ICOBI": [0.57]}, "adsorbate N to surface Ir (which had 1 O among its neighbours)": {"ang": [2.0, 2.0], "bond_index_ICOBI": [0.54, 0.54]}}, "height_of_its_lowest_N_over_the_outermost_O_ang": 0.05, "its_most_changed_bonds_free_and_adsorbed_ang": {"N–H": [[1.04, 1.018]]}, "largest_move_in_the_slab_but_for_H_ang": {"Ir": 0.11}, "shortest_distance_to_its_periodic_images_ang": 10.84}, "parts_of_the_energy_eV": {"straining_the_slab": 0.27, "straining_the_adsorbate": 0.01, "joining_the_two_in_those_shapes": -4.56}, "rVV10's_term_within_the_whole_eV": -0.17, "bader_charges_e": {"net_on_the_adsorbate's_atoms": -0.52, "at_its_closest_bonds_before_and_after": {"surface Ir": [-0.06, 0.17], "adsorbate N": [-0.32, -0.97], "surface Ir (which had 1 O among its neighbours)": [0.23, 0.44]}}, "dipole_of_the_free_adsorbate_debye": 1.52, "work_function_clean_and_covered_eV": [5.76, 5.38], "d_band_centre_of_the_clean_site_from_the_fermi_level_eV": {"Ir": -2.27}, "moments_muB": {"free_adsorbate": 2.0, "clean_slab": 0.0, "slab_with_the_adsorbate": 0.0, "of_which_on_the_adsorbate_by_hirshfeld": 0.0}, "vibrations": {"about": "Harmonic and unscaled. The slab is fixed. Modes against the surface are rough, and those under 100 cm⁻¹ aren't listed.", "free_per_cm": [3262], "adsorbed_per_cm": [3476, 805, 776, 614, 473, 457], "change_of_zero_point_energy_on_adsorption_eV": 0.21}, "other_relaxed_structures": [{"binding": "Its N is bonded to 3 Ir of the surface, in a hollow with an atom of the next layer beneath it.", "closest_bonds": ["adsorbate N to surface Ir (which had 1 O among its neighbours), 2.01 Å", "adsorbate N to surface Ir (which had 1 O among its neighbours), 2.01 Å"], "energy_from_the_same_zero_eV": -3.85}], "structure": {"about": "In Å, from the slab's nearest atom, with z along the outward normal.", "cell_ang": [[10.844, 0.0, 0.0], [-5.422, 9.391, 0.0], [0.0, 0.0, 25.0]], "adsorbate": ["N -1.33 -0.76 1.27", "H -1.34 -0.76 2.28"], "nearest_atoms_of_the_slab": ["Ir 0.00 0.00 0.00", "Ir -2.77 -0.05 0.07", "Ir -1.43 -2.37 0.07", "O -2.73 1.65 1.22", "O 0.06 -3.20 1.22", "Ir -1.31 2.42 -0.01", "Ir 1.43 -2.34 -0.01", "Ir -4.10 -2.36 -0.03", "Ir -2.71 -1.56 -2.21", "Ir -1.35 0.78 -2.27", "Ir 0.01 -1.56 -2.27"]}}, "as_the_other_functionals_relaxed_it": {"rev-vdW-DF2": {"lattice_longer_by_percent": 0.6, "bond_from_its_N_to_Ir_ang": 2.0}, "vdW-DF2": {"lattice_longer_by_percent": 4.0, "bond_from_its_N_to_Ir_ang": 2.03}, "RPBE": {"lattice_longer_by_percent": 1.4, "bond_from_its_N_to_Ir_ang": 2.0}}, "orbital_levels_from_the_vacuum_eV": {"about": "An empty level within 1.2 eV of the vacuum is left out.", "r²SCAN+rVV10": {"free_adsorbate": {"highest_filled": -8.48, "lowest_empty": -3.37}}}, "runs_below": "They are those on the slab with its adsorbate, and any that ran out of memory. The references' had like inputs, and are left out with their warnings. The first steps were stopped after six on purpose, which the DFT code can call a failure.", "run_times": ["relaxations with a learned potential, and not DFT (70 atoms): 15 s on one shared H100.", "search for poses with the learned potential PET-MAD-S 1.6.0 and D3 (70 atoms): 404 s on 16 vCPUs (AMD EPYC).", "r²SCAN+rVV10 first steps from several poses in the DFT code, 3 runs (70 atoms): 532 to 1,339 s each on 8 vCPUs (AMD EPYC, Intel Xeon).", "r²SCAN+rVV10 forces at displaced structures, for vibrations, in the DFT code (70 atoms): 773 s on 8 vCPUs (AMD EPYC).", "r²SCAN+rVV10 single point (70 atoms): 1,637 s on 16 vCPUs (AMD EPYC).", "r²SCAN+rVV10 single point (70 atoms): 380 s on 8 vCPUs (AMD EPYC).", "rev-vdW-DF2 relaxation (70 atoms): 172 s on 8 vCPUs (Intel Xeon).", "rev-vdW-DF2 single point (70 atoms): 209 s on 8 vCPUs (Intel Xeon).", "vdW-DF2 relaxation (70 atoms): 118 s on 8 vCPUs (AMD EPYC).", "vdW-DF2 single point (70 atoms): 122 s on 8 vCPUs (AMD EPYC).", "RPBE relaxation (70 atoms): 99 s on 8 vCPUs (AMD EPYC).", "RPBE single point (70 atoms): 99 s on 8 vCPUs (AMD EPYC)."]}